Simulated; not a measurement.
{"film": "amorphous In–Ga–Zn oxide (In:Ga:Zn = 1:1:4)", "defect": "one added H", "method": "Plane-wave PAW DFT in VASP 6.6.1, with the potentials In_d, Ga_d_GW, Zn, O and H, at 450 eV, in a periodic amorphous cell of about 72 metal atoms, made self-consistent at the one k-point (¼, ¼, ¼). Each run begins with a rough one in PBEsol, which in a charged cell gives a BRMIX warning, as it starts from neutral atoms. Every run is a single point at a structure that r²SCAN relaxed in our DFT code, in a cell that a learned potential had quenched. A defect's structure is a minimum from a search about one site. It needn't be the lowest there, nor its charge the stable one. The cell has one defect for about 100 O, and a uniform background cancels any charge. Its O are matched to the perfect film's by the least movement, which also names any vacant site, and a distance from the defect is from the nearest of that site and its H. r²SCAN and LAK are meta-GGAs, and HSE06 is a screened hybrid. A shift is a core electron's binding energy, as XPS sees it, less its element's mean in the perfect cell. An initial-state shift has no hole, and is that of the depth of r²SCAN's 1s level, for the metals too. A shift with the hole comes from the cost in total energy of taking an electron from one atom's O 1s, In 3d, Ga 2p or Zn 2p shell and out of the cell, while the valence electrons relax, without spin, and the atoms and the other core electrons are held. That cost less the 1s level's depth is set against its mean over eight O, or two atoms of that metal, drawn at random from the perfect cell, and the difference is added to the initial-state shift. A defect's cell is aligned with the perfect one on the levels of the half of the atoms that lie furthest from the defect. The atoms described are any hydroxyl's O, the nearest metal to any H on metal and, where electrons are trapped, the nearby metal or pair of metals whose spheres gain most s electrons in r²SCAN. Beside an H, those must also match the metals that hold the electrons in our DFT code. If that leaves no O or no metal, the most changed one is added, which is that within 4 Å whose 1s level the defect moves most, up or down. In, Ga and Zn count as bonded to O within 2.65, 2.35 and 2.5 Å, and to H within 2.45, 2.2 and 2.25, and H to O within 1.3.", "film's_making": "The film is modelled by 6 cubic, periodic and stoichiometric cells of 156 atoms, with no surface and no hydrogen of their own. A learned potential cooled each from a melt, at 10 K/ps from 1,900 to 700 K, at no pressure. 2 more of this film's cells were dropped for beginning to crystallise. r²SCAN relaxed the cells to zero pressure, though a cube keeps a shear stress of about 1 GPa, and aged them: it put a vacancy (neutral, and +2) or a proton at each O, or a hydride beside each metal atom, relaxed, undid that and relaxed again, and kept any form that was over 0.04 eV lower with no O–O or metal–metal bond. A wider search can still find lower ones. A sputtered or ALD film isn't made so, and its structure may differ.", "known_errors": "An initial-state shift can have the wrong sign beside a defect: in our first 450 or so defects, r²SCAN's hole added 0.4 to 1.0 eV at a hydroxyl, and took 0.3 to 1.0 eV from a metal with trapped electrons, 0.2 ± 0.1 from a hydride's metal and 0.1 ± 0.2 from an O beside a vacancy. Beside a charged defect that was alone, with no free carriers, the shifts would be roughly 0.2 eV higher for each positive charge and lower for each negative one, which can be 100% of them, and that isn't added. The few drawn atoms leave the zero of the shifts with a hole unsure by about 0.04 eV, or 8% of a shift of 0.5 eV. In five defects' cells, a cutoff of 600 eV or four k-points moved r²SCAN's shifts by at most 0.01 eV, or 2% of their mean size. Between gases, such shifts were within about 5% of those of PySCF with all electrons, though each metal had only two or three gases. No larger cell was tried, and no second code has repeated a film.", "lab_check": "Against hydroxyls' measured O 1s shifts in eight crystalline hydroxides and oxyhydroxides, r²SCAN's were 14% (0.16 eV) off on average, mostly too small, which passes our bar of 25%. LAK's and HSE06's were 12% off. In amorphous InGaZnO₄, ZnGa₂O₄ and ZnAl₂O₄, seven separations of O 1s from a metal's line, less the same in that metal's own oxide, were 92% (0.23 eV) off in r²SCAN, which misses that bar, though the sources themselves scatter by 0.1 to 0.3 eV. The shifts of metal–metal bonds in GaSe and InSe had the right sign and were 33% too small, but are too few for a test. No shift at a vacancy or a hydride was checked.", "series": "XPS shifts: added H atoms in amorphous In–Ga–Zn oxide (In:Ga:Zn = 1:1:4)", "cell": {"name": "cell 1, site 83", "atoms_with_no_defect": "In12 Ga12 Zn48 O84", "side_Å": 12.49, "film's_density_g/cm³": 5.7}, "charge": "+1", "hydrogen_is": "a hydroxyl", "atoms_within_4_Å_of_the_defect_or_described_below,_by_their_numbers_in_this_cell,_xyz_in_Å": "H 156: 0.00 0.00 0.00; O 111: 0.64 -0.25 0.74; O 117: -1.19 0.50 -0.98; Zn 35: 0.06 1.31 1.95; Ga 21: 0.63 -2.12 0.95; Ga 23: -2.06 -1.13 -1.41; Zn 71: 2.65 0.67 0.38; O 82: -2.07 0.92 1.74; O 83: 0.98 -2.79 -0.73; O 137: 0.00 2.97 0.83; O 125: -1.11 -2.51 1.41; Zn 57: 0.42 2.93 -1.09; O 118: 2.27 2.05 -1.09; In 3: -2.97 1.32 -0.08; O 128: 1.34 -0.79 -2.88; Zn 54: -1.21 1.05 -2.87; O 96: 2.10 1.74 1.87; Zn 43: -2.53 -1.07 1.87; O 84: 3.24 -0.86 -0.65; O 77: -3.29 -0.93 -0.06; Ga 17: 2.28 -1.98 -1.79; O 88: 0.31 2.19 -2.90; O 130: -1.82 -2.94 -1.55; In 0: 2.35 1.00 -2.90; O 85: -2.21 -0.68 -3.19; O 94: 1.89 -2.78 2.12", "about_this_form": ["The film doesn't go back once this defect is undone, so its changes include a lasting rearrangement."], "atoms": [{"line": "O 1s of atom 111", "is": "a hydroxyl's O", "neighbours_(and_how_many_O_each_metal_has)": "Ga at 1.88 Å (4 O), Zn at 2.05 Å (5 O), Zn at 2.24 Å (5 O); H at 1.010 Å", "from_the_defect_Å": 1.01, "in_the_perfect_film": "Ga at 1.81 Å (4 O), Zn at 1.86 Å (4 O), Zn at 2.03 Å (5 O)", "moved_from_there_Å": 0.62, "initial-state_shift_in_r²SCAN_eV": 0.85, "of_which_the_change_from_the_perfect_film_eV": 1.2, "shift_with_the_hole_eV": {"r²SCAN": 1.54, "LAK": 1.66, "HSE06": 1.58}}, {"line": "Zn 2p of atom 71", "is": "the most changed metal within 4 Å", "neighbours": "O at 1.91, 1.93, 2.06, 2.24 and 2.25 Å; nearest metal Ga at 2.87 Å", "from_the_defect_Å": 2.76, "in_the_perfect_film": "O at 1.89, 1.94, 2.03, 2.11 and 2.36 Å; nearest metal Ga at 2.90 Å", "moved_from_there_Å": 0.05, "initial-state_shift_in_r²SCAN_eV": -0.06, "of_which_the_change_from_the_perfect_film_eV": 0.51, "shift_with_the_hole_eV": {"r²SCAN": 0.06, "LAK": 0.06, "HSE06": 0.06}}], "other_atoms_within_4_Å": {"columns": "the atom (and its neighbours), its distance from the defect in Å, its initial-state shift in r²SCAN, and the change in that from the perfect film, in eV", "rows": ["O 117 (InGaZn, was InGaZn2) 1.62 0.02 -0.29", "Zn 35 (5 O, was 4 O) 2.35 -0.11 -0.05", "Ga 21 (4 O) 2.41 0.27 0.43", "Ga 23 (4 O) 2.73 0.16 -0.18", "O 82 (InGaZn2) 2.85 -0.26 -0.30", "O 83 (Ga2Zn) 3.05 0.12 0.10", "O 137 (Zn4) 3.08 -0.20 -0.27", "O 125 (GaZn3) 3.09 0.35 0.06", "Zn 57 (4 O) 3.16 -0.10 -0.03", "O 118 (InGaZn2) 3.24 0.26 0.15", "In 3 (5 O) 3.25 -0.03 -0.20", "O 128 (InGaZn) 3.27 0.09 0.12", "Zn 54 (4 O) 3.29 0.20 0.04", "O 96 (InZn3, was InZn2) 3.30 -0.09 0.87", "Zn 43 (5 O) 3.32 -0.18 -0.05", "O 84 (GaZn3) 3.41 0.15 0.24", "O 77 (InGaZn2) 3.42 -0.07 -0.17", "Ga 17 (4 O) 3.51 -0.12 0.15", "O 88 (InZn3) 3.64 -0.12 0.04", "O 130 (Ga2Zn2) 3.79 0.41 -0.05", "In 0 (5 O) 3.86 0.16 0.02", "O 85 (GaZn2) 3.94 -0.31 -0.01", "O 94 (Ga2Zn) 3.98 0.22 0.27"]}, "initial-state_shifts_in_r²SCAN_of_the_cell's_83_O_other_than_a_hydroxyl's": {"mean_change_from_the_perfect_film_of_the_14_within_4_Å_eV": 0.05, "greatest_eV": {"here": 0.8, "at_the_same_sites_in_the_perfect_film": 0.8}, "number_over_+0.8_eV": {"here": 1, "at_the_same_sites_in_the_perfect_film": 1}}, "rough_addition_to_the_shifts_beside_the_defect_if_it_were_alone,_with_no_background_or_free_carriers,_as_a_point_charge_in_the_film's_calculated_static_permittivity_eV": 0.22, "mean_seconds_for_one_hole_on_16_vCPUs,_with_the_last_two_starting_from_r²SCAN's_orbitals": {"the start in PBEsol": 267, "r²SCAN": 331, "LAK": 380, "HSE06": 2560}, "run_times": ["r²SCAN ground state, with core levels and field gradients, in VASP, 2 runs (156 to 157 atoms): 583 to 739 s each on 16 vCPUs (AMD EPYC).", "single points with a core hole in r²SCAN, then LAK, then HSE06, in VASP, 2 runs (157 atoms): 2,811 to 4,270 s each on 16 vCPUs (AMD EPYC).", "LAK ground state, with core levels and field gradients, in VASP (157 atoms): 746 s on 16 vCPUs (AMD EPYC).", "HSE06 ground state, with core levels and field gradients, in VASP (157 atoms): 2,417 s on 16 vCPUs (AMD EPYC)."]}